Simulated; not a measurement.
{"formula": "AuSbO3", "space_group": "C2/m", "property": "point defect", "of": {"defect": "Sb on Au's site"}, "method": {"name": "r²SCAN supercell at one k-point, searched from several starting structures in PBEsol, corrected for its size, and set against HSE06's band edges", "program": "VASP 6.6.1, with our DFT code for the band edges and the permittivity, and pydefect 0.10.1 for the correction", "known_error": "This sort of defect wasn't checked systematically, but donors' levels deeper than 0.1 eV were 0.4 eV from measured ones on average, and anion vacancies' 0.6 eV; formation energies were 0.5 eV off for Schottky and Frenkel pairs, nearly all in halides, and a like calculation of neutral oxygen vacancies was 0.8 eV off; those tests had no host whose gap r²SCAN closes."}, "notes": ["Charges from +2 to 0 were calculated, in a supercell of 60 atoms whose images lie 9.5 Å apart. There, at one mean-value k-point, away from Γ, VASP relaxed twelve defect structures with PBEsol, and then, with r²SCAN, the best at each charge that the defect held. A relaxation stops, often at its first step in the second functional, once it is predicted to gain under 4 meV more in the first or 8 meV in the second, and that gain is counted. One that runs out of steps may have up to 50 meV left. The size correction (after Kumagai and Oba) uses a static permittivity of 5.7 to 7.8 by axis, from our DFT code's perturbation theory with r²SCAN. That functional gives this crystal next to no gap, so the permittivity is a rough one, from a coarse k-mesh that avoids the points of high symmetry, and with the response to a field in HSE06.", "Only the nearest neighbours are listed, so longer bonds may be left out."], "caution": "Some of these results are doubtful; see the notes after them.", "values": {"host_band_gap_eV": 0.52, "stable_charges": [2, 1], "further_charges_may_be_stable": true, "transition_levels": [{"charges": "+2/+1", "above_valence_band_eV": null, "below_conduction_band_eV": null}], "formation_energy_with_fermi_level_at_valence_band_top_eV": {"+2": 3.4, "+1": null}, "formation_energy_with_fermi_level_in_mid_gap_eV": 3.92, "growth_for_these_energies": {"chemical_potentials_from_elements_at_0_K_eV": {"Sb": -4.35, "Au": 0.0}, "in_equilibrium_with": ["the phases into which the crystal would decompose, in its place", "elemental Au", "solid Au₂O₃ from the Materials Project", "solid Sb₂O₅"]}}, "structure": {"cell": {"a": 5.394, "b": 9.218, "c": 6.471, "beta": 105.76}, "sites": [["Au", "4g", 0, 0.1813, 0], ["Sb", "4h", 0, 0.34, 0.5], ["O", "4i", 0.4458, 0, 0.6832], ["O", "8j", 0.1294, 0.1893, 0.329]], "relaxed_in": "r²SCAN", "starting_structure": "a calculated one from the Open Quantum Materials Database"}, "ground_state": {"method": "r²SCAN", "program": "our DFT code", "energy_above_hull_meV_per_atom": 40, "magnetic_order": "none"}, "notes_on_the_results": {"notes": ["The perfect crystal gains by a distortion that a defect or a carrier set off in another calculation, so it is probably unstable at 0 K, and these numbers are for the undistorted form.", "Aligned by the mean electrostatic potential, HSE06's valence-band top lies 0.40 eV below r²SCAN's, and its conduction-band bottom 0.11 eV above r²SCAN's, whose gap is 0.01 eV with the supercell's settings. Since its bands meet or nearly do, r²SCAN's edges needn't be the same states as HSE06's, so whatever rests on them is rough. Spin–orbit coupling is left out, and may narrow that gap by up to a few tenths of an eV. Unless it is said below, a deep level stays put while those edges move, so its depth changes by that edge's shift.", "The level (+2/+1) isn't settled: at a charge of +1, not every starting structure settled in the search for a distortion that traps its electron. It isn't known whether the defect can turn negative.", "At a charge of +2, it has 4 O at 2.29 to 2.38 Å and 2 Au at 2.77 Å, where Au had 2 O at 2.05 Å, and lies 1.7 Å off the site.", "By these energies the crystal can't form from O₂ at 1000 K and 1 bar (−1.10 eV for O), so, of the growths that its competing phases allow, the one that needs the least of that gas is taken, whether or not it is the best. These energies put the crystal 40 meV per atom above its competing phases of other formulas, so it is taken as level with them, which narrows the chemical potentials' range or fixes them.", "These further numbers aren't settled. States at a charge of +1 and 0 aren't counted, since some of the charge is in a band. If they are counted, then by r²SCAN's own states, at +2, +1 and 0, (+2/+1) lies 0.05 eV below the conduction-band bottom, and (+1/0) lies 0.23 eV inside the conduction band. A carrier in a wide orbital is counted from its band edge there, and moves with it from r²SCAN to HSE06. The energy of so spread an electron depends on the cell. At its one k-point, the perfect crystal's lowest empty level lies 0.55 eV above the conduction-band bottom.", "Whether a charge more negative than +1 is stable isn't known, since that turns on an energy that this method can't give.", "These numbers aren't settled, and are only for information. With the Fermi level at the valence-band top, the formation energy came out at 3.67 eV or less at a charge of +1 and 3.94 eV or less at 0. A bound isn't a run's energy, but that of the next charge with a weakly bound carrier added.", "The remaining notes are on the crystal's structure and ground state.", "The ground state's bands, in r²SCAN, touch or overlap only slightly, and that functional can close a real gap."]}, "run_times": {"this_property": ["Our DFT code, r²SCAN single point, 2 runs (10 atoms): 5 s (63 k-points) and 9 s (245 k-points) on 4 vCPUs.", "Our DFT code, r²SCAN single point with band energies, 5 runs (10 atoms): from 8 s (180 k-points, bands at 27 k-points) to 2.7 min (180 k-points, bands at 1,373 k-points) on 4 vCPUs, summing to 3.4 min.", "Our DFT code, HSE06 single point with band energies, 2 runs (10 atoms, 100 k-points): 52 s (bands at 4 k-points) and 2.2 min (bands at 5 k-points) on 16 vCPUs.", "Our DFT code, r²SCAN DFPT permittivity and Born charges with their ground state (10 atoms, 48 k-points): 2.4 min on 4 vCPUs (AMD EPYC 9R45).", "Our DFT code, HSE06 DFPT permittivity and Born charges with their ground state (10 atoms, 48 k-points): 12 min on 16 vCPUs (AMD EPYC).", "Our DFT code, r²SCAN DFPT Γ-point phonons with their ground state (10 atoms, 48 k-points): 20 s on 16 vCPUs (AMD EPYC).", "pydefect, finite-size charge corrections, 9 runs: 2 to 3 s each on 4 vCPUs, summing to 20 s.", "Its runs, timed or not, include those on the perfect crystal, and any on an element, but not those behind its hull of competing phases."]}}